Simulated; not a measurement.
{"formula": "NiAl2O4", "space_group": "Imma", "property": "refractive index and optical absorption", "method": {"name": "r²SCAN+U by independent particles, moved to HSE06's gap, without excitons, local fields, phonons or spin–orbit coupling", "program": "dft", "known_error": "We have no test on magnets, and in our tests on 54 other crystals with direct gaps over 1.2 eV, it missed the refractive index measured below the gap by 3% on average."}, "notes": ["In a magnet one shift for all transitions is crude, and those within an ion's own shell, which colour many such crystals, are missing.", "The onsets share the error of HSE06's gap. In our tests on 44 magnetic insulators of 3d metals, HSE06 missed the measured gap, mostly an edge of absorption, by 0.7 eV on average, and was usually too wide.", "The remaining notes are on the crystal's structure and ground state.", "In our tests on oxides of divalent Mn or Ni, the gap in r²SCAN with a U was mostly too narrow, by up to 1.8 eV.", "r²SCAN+U can choose the wrong magnetic order, or give one to a crystal that really has none."], "caution": "The crystal's structure or ground state is in some doubt; see the notes after the results.", "structure": {"cell": {"a": 5.689, "b": 5.861, "c": 7.936}, "sites": [["Ni", "4e", 0, 0.25, 0.6344], ["Al", "4a", 0, 0, 0], ["Al", "4c", 0.25, 0.25, 0.25], ["O", "8h", 0, 0.0358, 0.2382], ["O", "8i", 0.2214, 0.25, 0.0096]], "relaxed_in": "r²SCAN+U (U = 2.4 eV on Ni)", "starting_structure": "a calculated one from the Materials Project"}, "values": {"refractive_index_at_long_wavelengths": 1.78, "electronic_permittivity": 3.18, "refractive_index_at_589_nm": 1.8, "refractive_index_at_589_nm_by_polarisation": {"along a": 1.8, "along b": 1.8, "along c": 1.81}, "birefringence_at_long_wavelengths": 0.004, "birefringence_at_589_nm": 0.005, "abbe_number": 49, "onset_of_direct_absorption_at_1_per_μm_eV": 4.71, "onset_above_band_gap_eV": 0.68, "onset_of_direct_absorption_at_10_per_μm_eV": 5.23, "direct_absorption_at_589_nm_per_μm": 0, "efficiency_of_an_ideal_solar_cell_0.5_μm_thick_by_direct_absorption_percent": 0.0}, "measured": ["Measured on Ni(AlO2)2 (Fd-3m): refractive index 1.875 (at 589 nm)."], "ground_state": {"method": "r²SCAN+U", "program": "dft", "energy_above_hull_meV_per_atom": 60, "magnetic_order": "antiferromagnetic"}, "notes_on_the_results": {"notes": ["Every transition is moved up by 1.03 eV, which makes the least direct gap 4.03 eV, as in HSE06. That is also its band gap.", "The transition across r²SCAN+U's least direct gap is forbidden or nearly so: its Kane energy 2|p|²/m is under 0.01 eV. No transition at that point up to 3.0 eV higher has a mean Kane energy of 1 eV.", "Direct absorption that is under 1 per μm, but can still matter in a thick piece, begins at the least direct gap of 4.03 eV.", "Some polarisation reaches 1 per μm at 4.67 eV, and at 5.00 eV all of them do, a spread of 0.33 eV. By axis, it is first reached at 5.00 eV along a, 4.67 eV along b and 4.73 eV along c.", "Up to 11 eV, the mean ε₂, smoothed, has peaks of 0.81 at 5.4 eV and 1.7 at 6.4 eV.", "The remaining notes are on the crystal's structure and ground state.", "The crystal's relaxation began in space group Fd-3m with 14 atoms in the primitive cell, and didn't keep that symmetry.", "The crystal lies 60 meV per atom above another structure of this formula, one from OQMD in space group P4_122."]}, "run_times": {"this_property": ["HSE06 single point with band energies (28 atoms, 36 k-points, bands at 1 k-point, spin-polarised): 4.4 min on 16 vCPUs (AMD EPYC).", "r²SCAN+U single point with independent-particle optics, 2 runs (28 atoms, 150 k-points, spin-polarised): 38 s (1 k-point for the optics, 60 empty bands) and 17 min (86 empty bands) on 16 vCPUs.", "Together these used 5.9 vCPU-hours."]}}